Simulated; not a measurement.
{"formula": "Mg14ZnAl", "space_group": "Amm2", "property": "relaxed structure and formation energy", "method": {"name": "r²SCAN", "program": "dft", "known_error": "On alloys and other crystals with few anions or none in our tests, it missed measured formation enthalpies by 0.05 eV per atom and volumes by 1.5% on average. Its competing phases and elements may have used any of our builds. Put on one zero, their energies agreed within 0.13 meV per atom in nine of ten, but about one magnetic run in fifty ended in another state."}, "notes": ["A learned potential took the relaxation's first steps, and DFT finished it. No distortion of lower symmetry was looked for, except any that an order of spins or orbitals brings, so the crystal may be unstable against one.", "The hull is built from a list of measured and predicted phases of these elements, in the same method. Most of those were relaxed by a learned potential and then loosely by DFT, which in a few left the potential's cell as it was.", "The states at the Fermi level are averaged over about 0.1 eV.", "A label such as Mg1 counts that element's sites, in the structure's order.", "The formation energy is relative to hcp Mg, hcp Zn and fcc Al.", "The relaxed crystal is itself among the listed phases, one from the Materials Project."], "caution": "Some of these results are doubtful; see the notes after them.", "structure": {"cell": {"a": 10.099, "b": 6.29, "c": 10.81}, "sites": [["Mg", "2a", 0, 0, 0], ["Mg", "2a", 0, 0, 0.5004], ["Mg", "4c", 0.2521, 0, 0.1675], ["Mg", "4c", 0.2536, 0, 0.6673], ["Mg", "4d", 0, 0.2497, 0.7525], ["Mg", "4e", 0.5, 0.2498, 0.247], ["Mg", "8f", 0.2628, 0.2485, 0.4209], ["Zn", "2b", 0.5, 0, 0.5045], ["Al", "2b", 0.5, 0, 0.0028]], "relaxed_in": "r²SCAN", "before_relaxation": {"source": "a calculated one from the Alexandria database", "space_group": "Amm2", "cell": {"a": 10.092, "b": 6.362, "c": 10.886}, "sites": [["Mg", "2a", 0, 0, 0], ["Mg", "2a", 0, 0, 0.5003], ["Mg", "4c", 0.2528, 0, 0.1682], ["Mg", "4c", 0.254, 0, 0.6679], ["Mg", "4d", 0, 0.2498, 0.7524], ["Mg", "4e", 0.5, 0.2499, 0.2468], ["Mg", "8f", 0.2631, 0.2487, 0.4214], ["Zn", "2b", 0.5, 0, 0.5051], ["Al", "2b", 0.5, 0, 0.0038]]}}, "values": {"formation_energy_eV_per_atom": 0.013, "energy_above_hull_meV_per_atom": 32, "cohesive_energy_eV_per_atom": 1.8, "band_gap_eV": 0.0, "states_at_fermi_level_per_eV_per_atom": 0.38, "unenhanced_sommerfeld_coefficient_mJ_per_K2_per_mol_of_atoms": 0.89, "density_g_per_cm3": 2.09, "volume_Å3_per_atom": 21.46, "magnetic_order": "none", "dimensions_of_bonding": 3, "is_polar": true, "nearest_neighbours_Å": {"Mg–Al": 3.0, "Mg–Zn": 3.0, "Mg–Mg": 3.04}, "neighbours": {"Mg1, Mg2 and Mg5": "12 Mg at 3.10 to 3.22 Å [anticuboctahedron]", "Mg3": "1 Al at 3.07 Å and 11 Mg at 3.08 to 3.16 Å [anticuboctahedron]", "Mg4": "1 Zn at 3.05 Å and 11 Mg at 3.07 to 3.17 Å [anticuboctahedron]", "Mg6": "8 Mg at 3.04 to 3.15 Å, 2 Zn at 3.06 and 3.20 Å and 2 Al at 3.07 and 3.18 Å [anticuboctahedron]", "Mg7": "1 Zn at 3.00 Å, 1 Al at 3.00 Å and 10 Mg at 3.04 to 3.22 Å [anticuboctahedron]", "Zn": "10 Mg at 3.00 to 3.20 Å and 2 Al at 3.14 Å [anticuboctahedron]", "Al": "10 Mg (4 at 3.00, 4 at 3.07 and 2 at 3.18 Å) and 2 Zn at 3.14 Å [anticuboctahedron]"}, "lowest_mixture_of_other_formulas": [{"formula": "Mg", "share_of_atoms": 0.734}, {"formula": "Mg3Zn2Al", "space_group": "Fd-3m", "share_of_atoms": 0.188, "formation_energy_eV_per_atom": -0.094, "structure_is_by_analogy": true}, {"formula": "Mg3Al2", "space_group": "P4_132", "share_of_atoms": 0.078, "formation_energy_eV_per_atom": -0.018, "structure_is_from": "OQMD"}], "energy_above_that_mixture_meV_per_atom": 32}, "notes_on_the_results": {"notes": ["Another structure of this formula, one from the Materials Project in space group P-6m2, lies 1 meV per atom below the crystal, which counts as a tie, and has nearly the same volume.", "No moments survive from a start with parallel spins."]}, "run_times": {"relaxation_and_ground_state": ["The learned potential PET-MAD, first guess at the structure, which DFT may not use (16 atoms): 13 s on 4 vCPUs (AMD EPYC).", "r²SCAN single point, 2 runs (16 atoms): 18 s (108 k-points, light settings) and 31 s (32 k-points, spin-polarised) on 4 vCPUs (AMD EPYC).", "r²SCAN single point, 2 runs (16 atoms): 13 s (108 k-points, spin-polarised, light settings) and 26 s (648 k-points) on 16 vCPUs (AMD EPYC).", "r²SCAN relaxation, 2 runs (16 atoms): 15 s (120 k-points, 5 steps) and 37 s (648 k-points, 4 steps) on 16 vCPUs (AMD EPYC).", "r²SCAN single point with band energies (16 atoms, 144 k-points, bands at 126 k-points): 20 s on 16 vCPUs (AMD EPYC).", "Together these used 34 vCPU-minutes."]}}